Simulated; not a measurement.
{"material": "AlN with B on 4.17% of the cation sites and La on 4.17% of the cation sites, stress-free", "series": ["AlN with 2 B on cation sites and 2 X on cation sites, in a cell of 48 formula units, stress-free: the element X changes", "AlN with 2 X on cation sites and 2 La on cation sites, in a cell of 48 formula units, stress-free: the element X changes", "AlN with n B on cation sites and n La on cation sites, in a cell of 48 formula units, stress-free: the number n changes"], "method": "Plane-wave PAW DFT in our DFT code, with static nuclei, in a neutral periodic cell of 48 formula units, Al44B2La2N48. Structures were searched with the learned potential PET-MAD, which also proposed the steps, and relaxed on r²SCAN+rVV10's forces at the k-point (¼, ¼, ¼). Values in r²SCAN, PBEsol and LDA are each relaxed again in that functional, on its own lattice, and HSE06's are single points on the r²SCAN+rVV10 structures. Energies, gaps and charges are taken on four k-points that include Γ, after a search for lower electronic states, which also tries spin in the main method, and in the others if the gap is narrow. A gap is between the last filled and the first empty level there, a defect's included. The smooth cutoff is centred at 570 eV, or 510 eV in HSE06. The cell's size and c/a are free, and it keeps its hexagonal shape. The cations are in one fixed quasi-random arrangement. Coordinations are Hoppe's effective ones, with their weighted bond lengths. The dopants' and vacancies' sites aren't searched again in the reversed state, so it can differ in energy. Uniform reversal is a climbing elastic band on which the columns of atoms along c are held in step. The atoms are otherwise free. A barrier is its top over the starting state. That top wasn't tested for a second unstable direction, so a lower way may lie beside it. The polarisation is half the charge that a reversal moves along c, by Berry phases. Those phases, and the images' and the reversed state's energies, are at (¼, ¼, ¼). The steepest slope is the field along c at which the band's own path would run downhill throughout. Nothing is relaxed in a field, so it only estimates the intrinsic coercive field. Real films switch by nuclei and moving walls, at lower fields. The free path holds no atoms, and its barrier depends on the cell's size. It was searched with PET-MAD, on which its way between the saddles rests. The other methods have only the saddle that is highest in the main one.", "known_errors": ["The checks against measurements give mean differences, for r²SCAN+rVV10 unless another method is named. Our marks were set beforehand. A value's is in brackets, and changes between compositions or stresses have to be within 50% of their size, with 80% going the right way.", "The polarisation, against the remanent one of AlScN, AlBN, AlYN, AlGdN, GaScN and ZnMgO films: 7% off on 15 values (mark 10%); the changes are 37% off; 6 of 6 go the right way. This met our marks.", "The steepest slope of a uniform reversal's energy against its polarisation, in stress-free cells, against alloy films' coercive fields: 4.0 times as large on 9 values (mark 50%). This missed our marks. In clamped AlScN it's 6 times. Films switch by nuclei and moving walls.", "That slope's relative changes, against those of coercive fields: the changes are 39% off; 12 of 14 go the right way. This met our marks.", "Barriers have no measured values. Other dopants weren't checked, nor the effects of vacancies.", "VASP's r²SCAN+rVV10 differs by 1% on 6 barriers (of 228 meV per formula unit on average).", "In undoped crystals, on 24 barriers (of 409 meV per formula unit on average), the differences from the RPA are 3% for r²SCAN+rVV10, 4% for r²SCAN, 8% for PBEsol, 4% for LDA and 2% for HSE06.", "The free path is searched twice, the second time harder, and the lower sound one is kept. ", "Our DFT code warns that the Berry phases' mesh is coarse, but 2×2×4 k-points changed 7 polarisations by 0.2% at most.", "Another quasi-random arrangement of the dopants changed 12 uniform barriers by 4% on average, and 19 meV per formula unit at most."], "starting_state": {"r²SCAN+rVV10": {"a_A": 3.117, "c_A": 5.0, "c_over_a": 1.604, "mean_u": 0.3812, "least_and_most_buckling_of_a_column_A": [0.32, 0.79], "volume_per_cation_site_A3": 21.04, "by_element": {"Al": {"coordination": 4.0, "bond_A": 1.894, "bader_charge_e": 2.5}, "B": {"coordination": 3.9, "bond_A": 1.666, "bader_charge_e": 2.17}, "La": {"coordination": 4.0, "bond_A": 2.286, "bader_charge_e": 1.79}, "N": {"coordination": 3.8, "bond_A": 1.879, "bader_charge_e": -2.45}}}, "gap_eV": {"r²SCAN+rVV10": 3.89, "HSE06": 4.75}}, "uniform_reversal": {"by the layered hexagonal structure": {"motion": "Each buckled layer flattens, and buckles the other way.", "barrier_meV_per_formula_unit": {"r²SCAN+rVV10": 300.7, "r²SCAN": 306.6, "PBEsol": 262.8, "LDA": 267.1, "HSE06": 296.7}, "polarisation_uC_per_cm2": {"r²SCAN+rVV10": 134.0, "r²SCAN": 133.8, "PBEsol": 133.0, "LDA": 135.1}, "steepest_slope_as_a_field_there_and_back_MV_per_cm": {"r²SCAN+rVV10": [35.1, 37.4], "r²SCAN": [35.8, 38.2], "PBEsol": [31.0, 33.0], "LDA": [31.8, 33.7]}, "reversed_state's_energy_meV_per_formula_unit": {"r²SCAN+rVV10": -9.9, "r²SCAN": -10.8, "PBEsol": -7.1, "LDA": -6.6}, "r²SCAN+rVV10": {"anions'_mean_travel_against_the_cations_A": 1.188, "effective_charge_of_an_anion_over_that_travel_e": -2.96, "images": {"charge_switched_uC_per_cm2": [0.0, 3.7, 13.9, 29.6, 53.9, 88.5, 132.5, 175.2, 209.4, 233.8, 250.1, 260.8, 268.1], "energy_meV_per_formula_unit": [0.0, 11.8, 52.6, 124.4, 211.3, 279.4, 300.9, 282.7, 221.6, 136.0, 59.0, 8.7, -9.9], "largest_force_left_eV_per_A": 0.06}}, "top": {"r²SCAN+rVV10": {"a_A": 3.319, "c_A": 4.252, "c_over_a": 1.281, "mean_u": 0.4988, "least_and_most_buckling_of_a_column_A": [-0.02, 0.02], "volume_per_cation_site_A3": 20.28, "by_element": {"Al": {"coordination": 4.4, "bond_A": 1.941, "bader_charge_e": 2.52}, "B": {"coordination": 2.5, "bond_A": 1.489, "bader_charge_e": 2.21}, "La": {"coordination": 4.9, "bond_A": 2.297, "bader_charge_e": 1.79}, "N": {"coordination": 4.0, "bond_A": 1.901, "bader_charge_e": -2.48}}}, "gap_eV": {"r²SCAN+rVV10": 2.97, "HSE06": 3.7}}}}, "lowest_free_path_found": {"search": "PET-MAD relaxed 10 paths, towards 1 reversed state. The one that was kept, by its r²SCAN+rVV10 top, began as the route by the layered hexagonal structure, taken by single columns. It has 23 high summits in PET-MAD, of which r²SCAN+rVV10 refined 1.", "barrier_meV_per_formula_unit": {"r²SCAN+rVV10": 72.8, "r²SCAN": 68.5, "PBEsol": 72.6, "LDA": 76.5, "HSE06": 69.2}, "r²SCAN+rVV10": {"barrier_eV_per_cell": 3.49, "barrier_over_the_lowest_uniform_one": 0.24, "columns_at_the_top": {"under a fifth of the way": 9, "on their way": 1, "over four fifths of the way": 14}}, "top": {"r²SCAN+rVV10": {"a_A": 3.142, "c_A": 5.036, "c_over_a": 1.603, "mean_u": 0.524, "least_and_most_buckling_of_a_column_A": [-0.84, 0.76], "volume_per_cation_site_A3": 21.52, "by_element": {"Al": {"coordination": 3.9, "bond_A": 1.89, "bader_charge_e": 2.5}, "B": {"coordination": 3.4, "bond_A": 1.585, "bader_charge_e": 2.2}, "La": {"coordination": 4.2, "bond_A": 2.319, "bader_charge_e": 1.83}, "N": {"coordination": 3.6, "bond_A": 1.864, "bader_charge_e": -2.46}}}, "gap_eV": {"r²SCAN+rVV10": 3.53, "HSE06": 4.36}}}, "changes": {"from": "AlN, stress-free", "the barrier to uniform reversal by the layered hexagonal structure, in meV per formula unit": {"r²SCAN+rVV10": 74.5, "r²SCAN": 71.8, "PBEsol": 68.3, "LDA": 73.0, "HSE06": 73.1, "methods_agree_on_the_sign": "yes"}, "the barrier on the lowest free path found, in meV per formula unit": {"r²SCAN+rVV10": -22.2, "r²SCAN": -22.9, "PBEsol": -19.9, "LDA": -19.5, "HSE06": -22.8, "methods_agree_on_the_sign": "yes"}, "the polarisation that reverses by the layered hexagonal structure, in μC/cm²": {"r²SCAN+rVV10": -1.0, "r²SCAN": -0.9, "PBEsol": -0.8, "LDA": -0.9, "methods_agree_on_the_sign": "yes"}}, "r²SCAN+rVV10_structure_at_the_top_by_the_layered_hexagonal_structure": {"cell_A": [[9.956, 0.0, 0.0], [0.0, 11.497, 0.0], [0.0, 0.0, 8.503]], "fractional_positions": {"Al": "0.9994 0.0010 0.9708; 0.1665 0.2508 0.9716; 0.0051 0.1654 0.2215; 0.1634 0.4171 0.2163; 0.0077 0.0035 0.4707; 0.1651 0.2441 0.4707; 0.0048 0.1654 0.7192; 0.1561 0.4184 0.7332; 0.9956 0.5014 0.9714; 0.1604 0.7578 0.9714; 0.0049 0.6691 0.2231; 0.1703 0.9230 0.2157; 0.9979 0.4991 0.4716; 0.1651 0.7659 0.4730; 0.0031 0.6673 0.7204; 0.1701 0.9258 0.7265; 0.3302 0.0055 0.9689; 0.5011 0.2470 0.9792; 0.3300 0.1636 0.2124; 0.5047 0.4011 0.2139; 0.5060 0.2285 0.4530; 0.3318 0.1688 0.7263; 0.3323 0.5002 0.9669; 0.4916 0.7604 0.9624; 0.3227 0.6765 0.2165; 0.4897 0.9311 0.2152; 0.4763 0.7755 0.4800; 0.3206 0.6790 0.7340; 0.4935 0.9299 0.7272; 0.6695 0.9981 0.9706; 0.8374 0.2457 0.9695; 0.6735 0.1611 0.2178; 0.8397 0.4078 0.2166; 0.6638 0.9991 0.4697; 0.8376 0.2457 0.4694; 0.6761 0.1608 0.7197; 0.8390 0.4059 0.7220; 0.6599 0.4843 0.9601; 0.8391 0.7530 0.9589; 0.8397 0.9202 0.2256; 0.6741 0.4801 0.4728; 0.8402 0.7503 0.4831; 0.6596 0.6831 0.7185; 0.8364 0.9207 0.7159", "B": "0.3312 0.0077 0.4728; 0.5595 0.3667 0.7102", "La": "0.3517 0.4973 0.4897; 0.6594 0.6641 0.2231", "N": "0.0029 0.0022 0.2249; 0.1700 0.2484 0.2218; 0.0013 0.1650 0.4697; 0.1474 0.4045 0.4674; 0.0021 0.0017 0.7152; 0.1678 0.2516 0.7186; 0.0034 0.1648 0.9696; 0.1562 0.4131 0.9783; 0.9956 0.5033 0.2195; 0.1604 0.7586 0.2231; 0.0044 0.6682 0.4758; 0.1920 0.9386 0.4703; 0.9917 0.5014 0.7223; 0.1586 0.7633 0.7204; 0.0009 0.6671 0.9662; 0.1615 0.9208 0.9706; 0.3281 0.0065 0.1962; 0.5007 0.2309 0.2149; 0.3342 0.1451 0.4745; 0.5313 0.3839 0.4434; 0.3314 0.0072 0.7433; 0.5099 0.2532 0.7169; 0.3338 0.1744 0.9628; 0.4949 0.4085 0.9844; 0.3324 0.5059 0.2063; 0.4714 0.7734 0.2261; 0.3247 0.6928 0.4747; 0.4724 0.9434 0.4726; 0.3016 0.5182 0.7540; 0.4921 0.7648 0.7149; 0.3292 0.6809 0.9727; 0.5033 0.9231 0.9681; 0.6680 0.9954 0.2237; 0.8390 0.2437 0.2175; 0.6751 0.1599 0.4693; 0.8400 0.4101 0.4743; 0.6665 0.9981 0.7152; 0.8388 0.2425 0.7198; 0.6699 0.1636 0.9667; 0.8343 0.4113 0.9629; 0.6729 0.4704 0.2123; 0.8556 0.7619 0.2197; 0.6669 0.6538 0.5015; 0.8353 0.9166 0.4733; 0.6518 0.4560 0.7199; 0.8358 0.7549 0.7205; 0.6609 0.6602 0.9379; 0.8348 0.9191 0.9667"}}, "run_times": ["one route's r²SCAN+rVV10 relaxations and elastic bands in our DFT code, with starts and steps from PET-MAD (96 atoms): 628 s on 8 vCPUs (Intel Xeon 6975P-C).", "a search for paths with PET-MAD, and its r²SCAN+rVV10 saddles in our DFT code, 2 runs (96 atoms): 2,892 to 7,579 s each on 16 vCPUs (AMD EPYC 9755).", "r²SCAN+rVV10 single points in our DFT code, with a search for lower electronic states and Bader charges (96 atoms): 450 s on 8 vCPUs (AMD EPYC 9755).", "the phases, bands and saddle relaxed again in r²SCAN, in our DFT code, with steps from PET-MAD (96 atoms): 631 s on 8 vCPUs (AMD EPYC 9755).", "r²SCAN single points in our DFT code, with a search for lower electronic states (96 atoms): 101 s on 8 vCPUs (AMD EPYC 9755).", "the phases, bands and saddle relaxed again in PBEsol, in our DFT code, with steps from PET-MAD (96 atoms): 547 s on 8 vCPUs (AMD EPYC 9755).", "PBEsol single points in our DFT code, with a search for lower electronic states (96 atoms): 67 s on 8 vCPUs (AMD EPYC 9755).", "the phases, bands and saddle relaxed again in LDA, in our DFT code, with steps from PET-MAD (96 atoms): 391 s on 8 vCPUs (AMD EPYC 9755).", "LDA single points in our DFT code, with a search for lower electronic states (96 atoms): 68 s on 8 vCPUs (AMD EPYC 9755).", "HSE06 single points in our DFT code, with a search for lower electronic states (96 atoms): 31 s on one H100.", "r²SCAN+rVV10 single points in our DFT code, with a search for lower electronic states and Berry phases (96 atoms): 155 s on 8 vCPUs (AMD EPYC 9755).", "r²SCAN single points in our DFT code, with a search for lower electronic states and Berry phases (96 atoms): 132 s on 8 vCPUs (AMD EPYC 9755).", "PBEsol single points in our DFT code, with a search for lower electronic states and Berry phases (96 atoms): 89 s on 8 vCPUs (AMD EPYC 9755).", "LDA single points in our DFT code, with a search for lower electronic states and Berry phases (96 atoms): 75 s on 8 vCPUs (AMD EPYC 9755)."]}